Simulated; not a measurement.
{"formula": "CaYGa", "space_group": "Pnma", "property": "electric field gradients and quadrupole couplings", "method": {"name": "r²SCAN", "program": "dft", "known_error": "In our tests on 74 crystals, 83 quadrupole couplings of various elements lay typically 10% from the measured ones, and within 25% four times in five, though small ones can be far off."}, "notes": ["The gradients are for atoms at rest. Vzz is the tensor's principal value of largest size. A coupling is the size of eQVzz/h, for the isotope's tabulated quadrupole moment Q (Stone, IAEA, INDC(NDS)-0833, 2021)."], "caution": "Some of these results are doubtful; see the notes after them.", "structure": {"cell": {"a": 7.204, "b": 5.074, "c": 8.86}, "sites": [["Ca", "4c", 0.0121, 0.25, 0.2017], ["Y", "4c", 0.1816, 0.25, 0.5825], ["Ga", "4c", 0.2634, 0.25, 0.9105]], "relaxed_in": "r²SCAN", "starting_structure": "a calculated one from the Alexandria database"}, "values": {"sites": {"Ca": {"Vzz_1e21_V_per_m2": -0.57, "asymmetry": 0.13, "isotope": "43Ca", "quadrupole_coupling_size_MHz": 0.566, "highest_NQR_line_MHz": 0.121}, "Y": {"Vzz_1e21_V_per_m2": 3.56, "asymmetry": 0.19}, "Ga": {"Vzz_1e21_V_per_m2": 2.58, "asymmetry": 0.58, "Vzz_axis": "towards a neighbouring Y", "isotope": "69Ga", "quadrupole_coupling_size_MHz": 10.7, "highest_NQR_line_MHz": 5.62}}}, "ground_state": {"method": "r²SCAN", "program": "dft", "energy_above_hull_meV_per_atom": 21, "magnetic_order": "none"}, "notes_on_the_results": {"notes": ["By Löwdin's projections, Ga's p orbital along the axis of Vzz holds 0.93 electrons, and the two across it 0.99 each on average. These counts move charge from anions to cations, so they compare only between sites with like neighbours, and to about 0.03 electron. In our tests an imbalance of under 0.2 electron followed the gradient poorly.", "At Ca and Y, a coarser mesh of k-points may change the gradient by up to a quarter, or by 0.04 × 10²¹ V/m² where it is small.", "The remaining notes are on the crystal's structure and ground state.", "Learned potentials relaxed some other structures of this formula and put them higher, and DFT didn't calculate them, so one may still be lower.", "The ground state's bands, in r²SCAN, touch or overlap only slightly, and that functional can close a real gap."]}, "run_times": {"this_property": ["r²SCAN single point with electric field gradients, 2 runs (12 atoms): 10 s (280 k-points) and 16 s (600 k-points) on 16 vCPUs (AMD EPYC).", "r²SCAN single point (12 atoms, 280 k-points): 13 s on 16 vCPUs (AMD EPYC).", "Together these used 10 vCPU-minutes."]}}